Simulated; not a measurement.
{"formula": "Mg2CdS3", "space_group": "Fdd2", "property": "point defect", "of": {"defect": "interstitial H"}, "method": {"name": "DD-RSH-CAM supercell at one k-point, with the atoms held where r²SCAN left them after a search in PBEsol, and corrected for its size", "program": "VASP 6.6.1, with our DFT code for the band gap and the permittivities, and pydefect 0.10.1 for the correction", "known_error": "Hydrogen's levels were 0.13 eV from measured ones on average in eight semiconductors, though in wide gaps it came out deep where a shallow state is also seen."}, "notes": ["Charges from +1 to −1 were calculated, in a supercell of 72 atoms whose images lie 11.5 Å apart. There, at one mean-value k-point, away from Γ, VASP relaxed eleven defect structures with PBEsol, and then, with r²SCAN, the best at each charge that the defect held. A relaxation stops, often at its first step in the second functional, once it is predicted to gain under 4 meV more in the first or 8 meV in the second, and that gain is counted. One that runs out of steps may have up to 50 meV left. The size correction (after Kumagai and Oba) uses a static permittivity of 7.0 to 7.1 by axis.", "VASP then ran DD-RSH-CAM on four of the defect's structures and on the perfect cell, with the atoms held. Those are the states that were stable in r²SCAN or might become so, and the hybrid hasn't tested any other charge. The valence-band top is the perfect cell's highest level, moved by r²SCAN's step from its k-point to the true top, and the gap of 4.5 eV is DD-RSH-CAM's by our DFT code. DD-RSH-CAM's share of exact exchange falls from 100% at short range to 24% at long range, which is the inverse of the crystal's electronic permittivity, and is half way between at 0.4 Å.", "Only its likeliest places were calculated, so a lower one may have been missed. Only the nearest neighbours are listed, so longer bonds may be left out.", "The remaining notes are on the crystal's structure and ground state.", "The gap in r²SCAN is typically 20 to 30% too narrow, by our tests."], "structure": {"cell": {"a": 8.102, "b": 24.308, "c": 11.464}, "sites": [["Mg", "8a", 0, 0, 0], ["Mg", "8a", 0, 0, 0.4994], ["Mg", "16b", 0.0008, 0.166, 0.4989], ["Cd", "16b", 0.0007, 0.3319, 0.4992], ["S", "16b", 0.0003, 0.2464, 0.3703], ["S", "16b", 0.0077, 0.0814, 0.8751], ["S", "16b", 0.0073, 0.4171, 0.8775]], "relaxed_in": "r²SCAN", "starting_structure": "a calculated one from the Alexandria database"}, "values": {"host_band_gap_eV": 4.47, "stable_charges": [1, -1], "transition_levels": [{"charges": "+1/-1", "above_valence_band_eV": 3.05, "below_conduction_band_eV": 1.42}]}, "ground_state": {"method": "r²SCAN", "program": "our DFT code", "energy_above_hull_meV_per_atom": 21, "magnetic_order": "none"}, "notes_on_the_results": {"notes": ["As the Fermi level rises through the gap, the defect's charge goes from +1 to −1. (+1/−1) lies 3.05 eV above the valence-band top and 1.42 eV below the conduction-band bottom. It takes more than one electron at once (negative U), and there the charge 0 lies 0.80 eV higher.", "Counting from the valence-band top, the study from r²SCAN's energies, in HSE06's gap of 3.6 eV, has (+1/−1) at 2.38 eV. That puts (+1/−1) 1.19 eV below HSE06's conduction-band bottom.", "At a charge of +1, it has 1 S at 1.34 Å. At a charge of −1, it has 3 Mg at 2.11 Å and 1 Cd at 2.28 Å."]}, "run_times": {"this_property": ["Our DFT code, r²SCAN DFPT permittivity and Born charges with their ground state (24 atoms, 25 k-points, further k-points of its own for the field's response): 74 s on 16 vCPUs (AMD EPYC).", "Our DFT code, RPA@r²SCAN dielectric matrix at one q-point with its ground state (24 atoms, 2 k-points, 2,355 empty bands, 100 eV screening cutoff): 2.1 min on 16 vCPUs (AMD EPYC).", "Our DFT code, DD-RSH-CAM single point (24 atoms, 15 k-points): 2.0 min on 16 vCPUs (AMD EPYC).", "Our DFT code, r²SCAN single point (24 atoms, 25 k-points): 18 s on 4 vCPUs (Intel Xeon 6975P-C).", "Our DFT code, HSE06 single point (24 atoms, 15 k-points): 1.9 min on 16 vCPUs (Intel Xeon).", "Our DFT code, r²SCAN single point with band energies (24 atoms, 32 k-points, bands at 4 k-points): 29 s on 4 vCPUs (Intel Xeon 6975P-C).", "Our DFT code, r²SCAN DFPT Γ-point phonons, permittivity and Born charges with their ground state (24 atoms, 25 k-points, further k-points of its own for the field's response): 98 s on 16 vCPUs (AMD EPYC).", "pydefect, finite-size charge corrections, 20 runs: 2 to 4 s each on 4 vCPUs (AMD EPYC), summing to 53 s.", "Its runs, timed or not, include those on the perfect crystal, and the semilocal search for the defect's structures."]}}